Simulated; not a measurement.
{"formula": "Cd3BeS4", "space_group": "I-42m", "property": "point defect", "of": {"defect": "interstitial S"}, "method": {"name": "HSE06 supercell at one k-point, with the atoms held where r²SCAN left them after a search in PBEsol, and corrected for its size", "program": "VASP 6.6.1, with our DFT code for the band gap and the permittivities, and pydefect 0.10.1 for the correction"}, "notes": ["Charges from +4 to −2 were calculated, in a supercell of 48 atoms whose images lie 10.5 Å apart. There, at one mean-value k-point, away from Γ, VASP relaxed 23 defect structures with PBEsol, and then, with r²SCAN, the best at each charge that the defect held. A relaxation stops, often at its first step in the second functional, once it is predicted to gain under 4 meV more in the first or 8 meV in the second, and that gain is counted. One that runs out of steps may have up to 50 meV left. The size correction (after Kumagai and Oba) uses a static permittivity of 8.9 to 9.2 by axis.", "VASP then ran HSE06 on six of the defect's structures and on the perfect cell, with the atoms held. Those are the states that were stable in r²SCAN or might become so, and the hybrid hasn't tested any other charge. The valence-band top is the perfect cell's highest level, moved by r²SCAN's step from its k-point to the true top, and the gap of 2.7 eV is HSE06's by our DFT code.", "Each charge's spin was chosen at a k-point that splits degenerate levels, and in PBEsol unless another came close there, so a higher one may be the true one. Only its likeliest places were calculated, so a lower one may have been missed. Only the nearest neighbours are listed, so longer bonds may be left out.", "The remaining notes are on the crystal's structure and ground state.", "The gap in r²SCAN is typically 20 to 30% too narrow, by our tests."], "caution": "Some of these results are doubtful; see the notes after them.", "values": {"host_band_gap_eV": 2.71, "stable_charges": [2, 1, 0], "transition_levels": [{"charges": "+2/+1", "above_valence_band_eV": 0.31, "below_conduction_band_eV": 2.4}, {"charges": "+1/0", "above_valence_band_eV": 0.61, "below_conduction_band_eV": 2.1}]}, "structure": {"cell": {"a": 5.634, "c": 11.119}, "sites": [["Cd", "2a", 0, 0, 0], ["Cd", "4d", 0, 0.5, 0.25], ["Be", "2b", 0, 0, 0.5], ["S", "8i", 0.2186, 0.2186, 0.3887]], "relaxed_in": "r²SCAN", "starting_structure": "a calculated one from the Alexandria database"}, "ground_state": {"method": "r²SCAN", "program": "our DFT code", "energy_above_hull_meV_per_atom": 32, "magnetic_order": "none"}, "notes_on_the_results": {"notes": ["As the Fermi level rises through the gap, the defect's charge goes from +2 to +1, then 0. (+2/+1) lies 0.31 eV above the valence-band top and 2.40 eV below the conduction-band bottom. (+1/0) lies 0.61 eV above the valence-band top and 2.10 eV below the conduction-band bottom. No negative state was found to be stable in the gap (though the crossing (0/−2) lies only 0.24 eV inside the conduction band).", "Counting from the valence-band top, the study from r²SCAN's energies, in the same gap, has (+2/+1) at 0.13 eV; (+1/0) at 0.65 eV.", "At a charge of 0, it has 1 S at 2.12 Å and 1 Cd at 2.50 Å, and one S atom has moved 1.1 Å away from it. At a charge of +1, with one unpaired electron and 80% of the atoms' spin on two S, it has 1 S at 2.02 Å, and one S atom has moved 1.0 Å away from it. At a charge of +2, it has 2 S at 2.10 to 2.13 Å, and 2 S atoms have moved 0.9 Å off their sites.", "HSE06 often makes so wide a gap too narrow, by a few tenths of an eV or, in the widest, by over 2 eV, so levels may lie further from one edge or both than is given, and one just inside the true gap may be missed."], "on_the_method": {"known_error": "This sort of defect wasn't checked systematically, but donors' levels deeper than 0.1 eV were 0.3 eV from measured ones on average, and anion vacancies' 0.5 eV."}}, "run_times": {"this_property": ["Our DFT code, r²SCAN single point (8 atoms, 75 k-points): 5 s on 4 vCPUs (AMD EPYC 9R45).", "Our DFT code, HSE06 single point with band energies (8 atoms, 75 k-points, bands at 2 k-points): 43 s on 16 vCPUs (Intel Xeon).", "Our DFT code, r²SCAN single point with band energies (8 atoms, 5×5×5 k-mesh, bands at 4 k-points): 8 s on 4 vCPUs (Intel Xeon Platinum 8175M).", "Our DFT code, r²SCAN DFPT Γ-point phonons, permittivity and Born charges with their ground state (8 atoms, 5×5×5 k-mesh, further k-points of its own for the field's response): 28 s on 16 vCPUs (AMD EPYC).", "pydefect, finite-size charge corrections, 40 runs: 2 to 4 s each on 4 vCPUs, summing to 1.8 min.", "Its runs, timed or not, include those on the perfect crystal, and the semilocal search for the defect's structures."]}}